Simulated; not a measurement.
{"formula": "ScGa2Al6", "space_group": "C2/m", "property": "optical response and colour of a metal", "method": {"name": "r²SCAN", "program": "dft", "known_error": "In our tests on 21 metals, its reflectance near 633 nm missed the measured one by 4 percentage points in the median, but by 19 to 28 in copper, TiN and AuAl₂, and in an earlier test by 38 in VN."}, "notes": ["The spectrum is that of independent particles, without local fields or spin–orbit coupling. The free electrons' damping isn't calculated, but taken as 0.1 eV. The transitions between bands are smeared by 0.1 eV, and their lifetimes, which would smooth peaks and dips, are left out.", "A reflectance is a flat surface's at normal incidence, and the colour is that of its mirror reflection in daylight. They and ε are means over polarisations. The film is free-standing and has that mean ε, and the sunlight is AM1.5G. The sphere is far smaller than the wavelength, and a value for a range is a mean over photon energy.", "The lowest plasmon is taken as the first energy at which ε₁ rises through zero with an ε₂ under 2, or under 5 if that zero is sharp. The strongest peak of energy loss can lie far higher. Over 8 eV ε₁ often grazes zero, so the plasmon can be many eV wide, and another zero could have counted. Its energy hasn't been tested against measurement."], "values": {"unscreened_plasma_energy_of_free_electrons_eV": 6.66, "least_unscreened_plasma_energy_over_polarisations_eV": 5.92, "polarisation_of_plasmon_and_onset": "in the direction in which the crystal conducts best", "lowest_plasmon_eV": 15.11, "interband_onset_eV": null, "reflectance_percent": {"450 nm": 79, "550 nm": 77, "633 nm": 76, "650 nm": 76}, "permittivity_at_633_nm": {"ε1": -25, "ε2": 39}, "interband_ε2": {"0.5 eV": 157, "0.75 eV": 105, "1 eV": 82, "1.25 eV": 64, "1.5 eV": 52, "2 eV": 38, "3 eV": 16, "5 eV": 3.9}, "plasmonic_quality_−ε1/ε2_at_633_nm": 0.65, "colour_CIELAB": {"L*": 90, "a*": 0, "b*": -1, "C*": 1}, "sunlight_absorbed_by_an_opaque_piece_percent": 21, "daylight_through_a_10_nm_film_percent": 9, "width_of_hyperbolic_range_eV": 0.0, "absorption_of_a_small_sphere_in_water_um2_per_um3": {"400 to 700 nm": 6.0, "700 to 1350 nm": 1.9}, "mean_interband_ε2_from_800_to_2500_nm": 87}, "structure": {"cell": {"a": 13.043, "b": 3.938, "c": 6.274, "beta": 110.32}, "sites": [["Sc", "2a", 0, 0, 0], ["Ga", "4i", 0.441, 0, 0.6591], ["Al", "4i", 0.1132, 0, 0.66], ["Al", "4i", 0.2261, 0, 0.3298], ["Al", "4i", 0.3304, 0, 0.9968]], "relaxed_in": "r²SCAN", "starting_structure": "a calculated one from the Alexandria database"}, "ground_state": {"method": "r²SCAN", "program": "dft", "energy_above_hull_meV_per_atom": 99, "magnetic_order": "none"}, "notes_on_the_results": {"notes": ["The free electrons' plasma energy is 6.66 eV (7.5 at 6° from a, 6.5 along b and 5.9 nearly perpendicular to the ab plane). The plasmon is given for light polarised in the direction in which the crystal conducts best. With the transitions between bands, the lowest plasmon lies at 15.11 eV, where that polarisation's ε₁ rises through zero and ε₂, with the free electrons' part, is 0.07.", "For light polarised in the direction in which the crystal conducts best, the ε₂ of the transitions between bands is already over 1 at 0.3 eV, the lowest energy that is looked at, so no onset is given. A clear window, in which it stays under 1 just above the plasmon, is looked for only where the plasmon lies under 5 eV.", "At 633 nm, by axis, ε is −35 + 33i along a, −31 + 48i perpendicular to the ab plane and −9.9 + 37i along b. Depending on the polarisation, the reflectance runs from 68 to 81%, a contrast of 14 points by the unrounded values.", "The absorption of a small sphere of it in water has no strong, clear peak between 0.5 and 5 eV, but rises to 35 μm² per μm³ by 5 eV. The sphere's plasmon needs ε₁ near −3.5 and a small ε₂."]}, "run_times": {"this_property": ["r²SCAN single point with independent-particle optics (9 atoms, 432 k-points, 81 bands, k·p interpolation between the k-points): 2.6 min on 4 vCPUs (Intel Xeon)."]}}